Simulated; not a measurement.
{"formula": "Cu13Ge3MoS16", "space_group": "P-43n", "property": "electric field gradients and quadrupole couplings", "method": {"name": "r²SCAN", "program": "dft", "known_error": "In our tests on 74 crystals, 83 quadrupole couplings of various elements lay typically 10% from the measured ones, and within 25% four times in five, though small ones can be far off."}, "notes": ["The gradients are for atoms at rest. Vzz is the tensor's principal value of largest size. A coupling is the size of eQVzz/h, for the isotope's tabulated quadrupole moment Q (Stone, IAEA, INDC(NDS)-0833, 2021). A site's number counts its element's sites in the structure's order."], "caution": "Some of these results are doubtful; see the notes after them.", "values": {"sites": {"Cu1": {"Vzz_1e21_V_per_m2": -0.6, "asymmetry": 0.0, "Vzz_axis": "along ⟨100⟩", "isotope": "63Cu", "quadrupole_coupling_size_MHz": 3.18, "highest_NQR_line_MHz": 1.59}, "Cu2": {"Vzz_1e21_V_per_m2": 5.7, "asymmetry": 0.0, "Vzz_axis": "along ⟨111⟩ (towards a neighbouring S)", "isotope": "63Cu", "quadrupole_coupling_size_MHz": 30.3, "highest_NQR_line_MHz": 15.2}, "Cu3": {"Vzz_1e21_V_per_m2": 7.8, "asymmetry": 0.77, "Vzz_axis": "at 87° to its shortest bond (to S)", "isotope": "63Cu", "quadrupole_coupling_size_MHz": 41.5, "highest_NQR_line_MHz": 22.7}, "Ge": {"Vzz_1e21_V_per_m2": 0.25, "asymmetry": 0.0, "isotope": "73Ge", "quadrupole_coupling_size_MHz": 1.19, "highest_NQR_line_MHz": 0.199}, "Mo": {"Vzz_1e21_V_per_m2": 0.0}, "S1": {"Vzz_1e21_V_per_m2": 0.61, "asymmetry": 0.0, "isotope": "33S", "quadrupole_coupling_size_MHz": 1.02, "highest_NQR_line_MHz": 0.511}, "S2": {"Vzz_1e21_V_per_m2": 12.1, "asymmetry": 0.09, "isotope": "33S", "quadrupole_coupling_size_MHz": 20.3, "highest_NQR_line_MHz": 10.2}}}, "structure": {"cell": {"a": 10.549}, "sites": [["Cu", "6c", 0.25, 0.5, 0], ["Cu", "8e", 0.2472, 0.2472, 0.2472], ["Cu", "12f", 0.2581, 0, 0], ["Ge", "6d", 0.25, 0, 0.5], ["Mo", "2a", 0, 0, 0], ["S", "8e", 0.3759, 0.3759, 0.3759], ["S", "24i", 0.1216, 0.3737, 0.6286]], "relaxed_in": "r²SCAN", "starting_structure": "a measured one from the Crystallography Open Database"}, "ground_state": {"method": "r²SCAN", "program": "dft", "energy_above_hull_meV_per_atom": 0, "magnetic_order": "none"}, "notes_on_the_results": {"notes": ["By Löwdin's projections, Cu1's d orbitals hold 9.75 electrons, and dxy + dx²−y² − (dxz + dyz)/2 − dz² is 0.00, with z along the axis of Vzz; Cu2's d orbitals hold 9.74 electrons, and dxy + dx²−y² − (dxz + dyz)/2 − dz² is +0.01, with z along the axis of Vzz; Cu3's d orbitals hold 9.72 electrons, and dxy + dx²−y² − (dxz + dyz)/2 − dz² is +0.09, with z along the axis of Vzz. These counts move charge from anions to cations, so they compare only between sites with like neighbours, and to about 0.03 electron. A positive imbalance makes Vzz more positive, but uneven p orbitals, which aren't counted, often outweigh it.", "At Ge, S1 and S2, a coarser mesh of k-points may change the gradient by up to a quarter, or by 0.04 × 10²¹ V/m² where it is small.", "The remaining notes are on the crystal's structure and ground state.", "The ground state's Fermi level lies less than 0.1 eV below a gap of about 0.7 eV, with 2 holes between them for every 66 atoms."]}, "run_times": {"this_property": ["r²SCAN single point with electric field gradients, 2 runs (66 atoms): 81 s (54 k-points) and 1.8 min (5×5×5 k-mesh) on 16 vCPUs (AMD EPYC).", "r²SCAN single point (66 atoms, 5×5×5 k-mesh): 3.0 min on 16 vCPUs (AMD EPYC).", "Together these used 97 vCPU-minutes."]}}